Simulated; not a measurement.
{"formula": "In2AlSb3", "space_group": "I-4m2", "property": "Pockels effect", "method": {"name": "r²SCAN perturbation theory for χ⁽²⁾, the Raman tensors and the Born charges, and r²SCAN+rVV10 finite displacements for the vibrations at Γ, in a clamped cell at 0 K and at low optical frequency", "program": "The DFT code, with our own scripts for combining those by Veithen, Gonze and Ghosez's formula", "known_error": "The error of these figures isn't known, since our tests against measurement counted no such run."}, "notes": ["The values leave out spin–orbit coupling.", "The remaining notes are on the crystal's structure and ground state.", "Without spin–orbit coupling, a narrow gap in r²SCAN+rVV10 of a compound of Sb, Te, Hg or Tl can be too wide as well as too narrow.", "With spin–orbit coupling a gap in r²SCAN+rVV10 is usually too narrow, so it needn't be nearer the real one than the gap without."], "caution": "Some of these results are doubtful; see the notes after them.", "values": {"largest_r_pm_per_V": null, "largest_n3r_pm_per_V": null, "largest_n3r_over_the_permittivity_along_the_field_pm_per_V": null}, "structure": {"cell": {"a": 4.519, "c": 19.214}, "sites": [["In", "4e", 0, 0, 0.3365], ["Al", "2a", 0, 0, 0], ["Sb", "2c", 0, 0.5, 0.25], ["Sb", "4f", 0, 0.5, 0.5762]], "relaxed_in": "r²SCAN+rVV10", "starting_structure": "a calculated one, made by putting other elements into a structure from the Materials Project or the Crystallography Open Database and relaxing it with the learned potential PET-OMat"}, "ground_state": {"method": "r²SCAN+rVV10", "program": "dft", "energy_above_hull_meV_per_atom": 8, "magnetic_order": "none"}, "notes_on_the_results": {"notes": ["This run failed a check, so its figures are only in these notes, as calculated, and aren't given as values. In r²SCAN+rVV10 the least direct gap is only 0.69 eV, which is too small for us to rely on a response of third order.", "The electrons' response keeps r²SCAN's own gap, which is about 0.7 eV on its k-mesh, though a mesh can miss the band edges. The cell is clamped, as above its acoustic resonances, so the part that a piezoelectric strain adds is left out.", "r in pm/V, with its electrons' and its ions' parts in brackets, and x, y and z along a, b and c: r₅₁ = −4.05 (−4.87, +0.82), r₁₃ = −3.69 (−4.85, +1.16), and symmetry gives the rest.", "The largest coefficient for any polarisation of the light and direction of the field is 4.55 pm/V, for light polarised at θ = 53° from z and φ = 0° from x, and a field at θ = 59° from z and φ = 0° from x. The clamped permittivity along that field is 14.6.", "Of that coefficient, taken as positive, the electrons give +5.60 pm/V and the ions −1.05. The ions' largest parts come from the vibrations at 179 cm⁻¹ (−0.49 pm/V, with its kinetic energy 51% on Sb and 48% on In), 292 cm⁻¹ (−0.32 pm/V, with 82% on Al and 18% on Sb) and 184 cm⁻¹ (−0.29 pm/V, with 53% on In and 47% on Sb).", "The electrons' refractive index n at low frequency is 3.578 for light polarised across c and 3.573 along it. A field E changes the refractive index n by −n³rE/2.", "The product n³r reaches 208 pm/V, for about the same light and field as r.", "The ratio of n³r to the clamped permittivity along the field reaches 14.2 pm/V, for about the same light and field as r."]}, "run_times": {"this_property": ["r²SCAN DFPT Raman tensors and χ⁽²⁾ with their ground state (6 atoms, 5×5×5 k-mesh, 9×9×9 k-mesh for the density and further k-points of its own for the field's response): 9.0 min on 16 vCPUs (AMD EPYC).", "r²SCAN+rVV10 finite-difference Γ-point phonons with their ground state (6 atoms, 243 k-points): 50 s on 16 vCPUs (AMD EPYC).", "r²SCAN DFPT permittivity and Born charges with their ground state (6 atoms, 243 k-points, 243-point k-mesh for the density and further k-points of its own for the field's response): 36 s on 16 vCPUs (AMD EPYC).", "Together these used 2.8 vCPU-hours."]}}